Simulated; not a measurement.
{"formula": "Cu2HgSnSeS3", "space_group": "Cm", "property": "quasiparticle band gap", "method": {"name": "G₀W₀ from HSE06 with the DFT code's correction for the incomplete basis, without phonons or spin–orbit coupling", "program": "The DFT code, with the basis correction from", "known_error": "In our tests on 40 compounds of Cu, G₀W₀ from HSE06 with the basis correction and the self-energy's diagonal alone missed 27 measured band gaps by 0.2 eV on average (by 5% in the median) and by 0.9 at worst, and was too wide in 20 and too narrow in 7. It lay from 0.15 eV above to 0.96 eV above the 13 measured optical gaps, which excitons can lower, and differed from them by 14% in the median. Spin–orbit coupling was included in 1 of those tests."}, "notes": ["Spin–orbit coupling on Hg and Sn can narrow the gap by tenths of an eV or more where their p or d states form a band edge, above all a degenerate one.", "The remaining notes are on the crystal's structure and ground state.", "r²SCAN puts Cu's and Ag's filled d levels too high, so such a compound's gap is typically 0.6 to 1.1 eV too narrow, and can close."], "values": {"band_gap_eV": 0.76, "gap_type": "direct", "valence_top_at": "Γ", "conduction_bottom_at": "Γ", "least_direct_gap_eV": 0.76, "numerical_error_eV": 0.25, "quasiparticle_weight_at_valence_top": 0.71, "quasiparticle_weight_at_conduction_bottom": 0.76, "gap_between_the_same_states_in_HSE06_eV": 0.62, "gap_between_the_same_states_with_bare_exchange_eV": 7.1, "band_gap_with_spin_orbit_eV": null}, "structure": {"cell": {"a": 7.993, "b": 7.996, "c": 6.811, "beta": 125.59}, "sites": [["Cu", "4b", 0, 0.2354, 0], ["Hg", "2a", 0.4927, 0, 0.4815], ["Sn", "2a", 0.9855, 0, 0.4834], ["Se", "2a", 0.3779, 0, 0.7762], ["S", "2a", 0.8892, 0, 0.7654], ["S", "4b", 0.351, 0.2607, 0.2053]], "relaxed_in": "r²SCAN", "starting_structure": "a calculated one from the Open Quantum Materials Database"}, "ground_state": {"method": "r²SCAN", "program": "dft", "energy_above_hull_meV_per_atom": 26, "band_gap_eV": 0.0, "band_gap_with_spin_orbit_eV": 0.0, "magnetic_order": "none"}, "notes_on_the_results": {"notes": ["On 72 k-points, with the screening and the empty bands cut off at 100 eV, G₀W₀'s gap is an unconverged 0.36 eV between the final edge states. Extrapolating the mesh, from 32 and 72 points, changes that by +0.05 eV. The DFT code's own correction for the incomplete basis, taken from two further runs on that finer mesh, one without it and one with it and with the program's own choice of bands and screening cutoff, changes it by +0.34 eV. The numerical error is about ±0.25 eV, mostly from the basis. The basis's share of that error isn't measured for this crystal, but is taken as 40% of the correction, and at least 0.25 eV.", "The compact d levels of Cu converge very slowly with the basis in GW, so where they form a band edge, the gap rests on the DFT code's correction for that basis, and may be off by a few tenths of an eV.", "The gap with spin–orbit coupling isn't given. The coupling's effect is taken from r²SCAN's band edges, and without a hybrid the crystal has hardly any gap.", "As is usual, this G₀W₀ takes only the self-energy's diagonal, and linearises the quasiparticle equation. The weights Z are from the runs without the basis correction.", "The DFT code gives the quasiparticle levels and their correction for the basis, and our own scripts extrapolate them in k-points and interpolate them onto a denser mesh of k-points."]}, "run_times": {"this_property": ["G₀W₀@HSE06 quasiparticle energies with their ground state (8 atoms, 32 k-points, 455 bands, 100 eV screening cutoff): 37 s on 16 vCPUs (AMD EPYC).", "G₀W₀@HSE06 quasiparticle energies with their ground state (8 atoms, 72 k-points, 455 bands, 100 eV screening cutoff): 52 s on 60 vCPUs (Intel Xeon).", "r²SCAN single point with band energies (8 atoms, 245 k-points, bands at 30 k-points): 28 s on 4 vCPUs (AMD EPYC).", "G₀W₀@HSE06 quasiparticle energies without the basis correction, with their ground state (8 atoms, 72 k-points, 455 bands, 100 eV screening cutoff): 11 min on 4 vCPUs (Intel Xeon).", "G₀W₀@HSE06 quasiparticle energies with the basis correction, with their ground state (8 atoms, 72 k-points, 290 bands, 100 eV screening cutoff): 11 min on 4 vCPUs (Intel Xeon).", "Together these used 2.5 vCPU-hours."]}}